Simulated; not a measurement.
{"formula": "Ca6RuO8", "space_group": "Fm-3m", "property": "dielectric response", "method": {"name": "PBEsol+U (U = 3.5 eV on Ru) perturbation theory, at 0 K, in its magnetic order and averaged over that order's domains", "program": "dft", "known_error": "In our tests of PBEsol on magnetic insulators, nearly all with a U, the electronic permittivity was typically 17% above the measured one (17 crystals, whose mean errors ran from 5 to 40%), and the static one typically 15% off, mostly too high, and at worst by about 43% (19, many measured at room temperature), but no tested crystal had a moment on a 4d or 5d metal."}, "notes": ["The indices and the reflectance, at normal incidence, hold well below the gap and above the vibrations, and the polarisability is by Clausius and Mossotti's relation.", "Tensors have x along a and y in the plane of a and b, and a Born tensor is that of the atom at its site's listed position, with a row for each direction of the field. An element's sites are numbered in the structure's order.", "The listed frequencies are harmonic, at Γ and transverse, with each degenerate set given once. Stability away from Γ wasn't calculated.", "The remaining notes are on the crystal's structure and ground state.", "r²SCAN can choose the wrong magnetic order, or give one to a crystal that really has none."], "caution": "Some of these results are doubtful; see the notes after them.", "values": {"static_permittivity": 12.4, "electronic_permittivity": 4.04, "ionic_permittivity": 8.32, "refractive_index": 2.01, "principal_refractive_indices": [2.01, 2.01, 2.01], "birefringence": 0.0, "reflectance_below_the_gap": 0.113, "electronic_polarisability_Å3_per_formula_unit": 24.8, "static_permittivity_tensor": [[12.4, 0, 0], [0, 12.4, 0], [0, 0, 12.4]], "electronic_permittivity_tensor": [[4.04, 0, 0], [0, 4.04, 0], [0, 0, 4.04]], "born_charges_e": [{"site": "Ca", "mean": 2.38, "tensor": [[2.43, 0, 0], [0, 2.36, 0.98], [0, 0.98, 2.36]]}, {"site": "Ru", "mean": 3.17}, {"site": "O1", "mean": -2.29}, {"site": "O2", "mean": -2.15, "tensor": [[-2.74, 0, 0], [0, -1.85, 0], [0, 0, -1.85]]}], "infrared_active_frequencies_cm-1": [177, 270, 303, 334, 396, 445], "permittivity_that_each_adds": [1.39, 1.13, 1.49, 3.2, 0.14, 0.97], "other_optical_frequencies_cm-1": [136, 184, 206, 324, 337, 355, 397, 441, 475, 551], "highest_polar_longitudinal_frequency_cm-1": 583}, "structure": {"cell": {"a": 9.432}, "sites": [["Ca", "24d", 0, 0.25, 0.25], ["Ru", "4a", 0, 0, 0], ["O", "8c", 0.25, 0.25, 0.25], ["O", "24e", 0.2182, 0, 0]], "relaxed_in": "r²SCAN", "starting_structure": "a calculated one, made by putting other elements into a structure from the Materials Project or the Crystallography Open Database and relaxing it with the learned potential PET-OMat"}, "ground_state": {"method": "r²SCAN", "program": "dft", "energy_above_hull_meV_per_atom": 10, "magnetic_order": "antiferromagnetic"}, "notes_on_the_results": {"notes": ["Perturbation theory here doesn't take r²SCAN with spin, so the crystal was relaxed again in PBEsol+U, with a U of 3.5 eV on Ru. These results are for that crystal, and the structure that is given is the one from which it began. The new cell is 1.6% smaller, and its gap on the k-mesh is 1.29 eV.", "Of the 8.32 that the ions add to the mean permittivity, 3.20 comes from the vibration at 334 cm⁻¹ (kinetic energy 78% O and 21% Ca), 1.49 from that at 303 cm⁻¹ (91% Ca) and 1.39 from that at 177 cm⁻¹ (47% Ru, 37% Ca and 16% O). The polar vibrations' mean frequency, weighted by what each adds and taken over inverse squares, is 274 cm⁻¹.", "The lowest optical vibration's kinetic energy is 98% Ca, and the highest one's 100% O.", "With so narrow a gap the electronic permittivity can be far off.", "Whether it has a gap depends on its magnetic state, since it is a metal in at least one other that was tried.", "The structure's symmetry forbids piezoelectricity.", "The remaining notes are on the crystal's structure and ground state.", "In its magnetic order, a distortion strains the crystal by up to 0.5% and shifts atoms by up to 0.05 Å, which is averaged out in the structure that is given.", "Without a U, the gap in r²SCAN of a compound with moments on an open d shell can be several times too narrow.", "The ground state leaves out spin–orbit coupling, which is strong on Ru, and can change or remove the moments, and with them the order and any gap."]}, "run_times": {"this_property": ["PBEsol+U single point, 2 runs (30 atoms, 36 k-points, spin-polarised): 34 to 38 s each on 4 vCPUs (AMD EPYC).", "PBEsol+U single point (30 atoms, 96 k-points, spin-polarised): 11 s on 16 vCPUs (AMD EPYC).", "PBEsol+U search for the lowest filling of the orbitals (30 atoms, 8 k-points, spin-polarised, light settings): 2.0 min on 4 vCPUs (AMD EPYC).", "PBEsol+U relaxation (30 atoms, 36 k-points, spin-polarised, 5 steps): 33 s on 16 vCPUs (Intel Xeon).", "PBEsol+U single point with band energies, 3 runs (30 atoms, 96 k-points, spin-polarised): from 11 s (bands at 7 k-points) to 18 s (bands at 43 k-points) on 16 vCPUs (AMD EPYC), summing to 46 s.", "PBEsol+U DFPT Γ-point phonons, permittivity and Born charges with their ground state (30 atoms, 64 k-points, 64-point k-mesh for the field's response in a reduced basis, spin-polarised): 42 min on 16 vCPUs (Intel Xeon).", "Together these used 12 vCPU-hours."]}}